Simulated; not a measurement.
{"material": "amorphous SiO₂/largely crystalline HfO₂ with an oxide layer of 75% Be and 25% Ca", "family": "dipole layers between amorphous silica and largely crystalline hafnia", "design": {"dopant": "Be", "codopant": "Ca", "share": 25}, "added_cations_1e14_per_cm2": {"Be": 5.44, "Ca": 1.81}, "method": "Learned potentials made this structure. NEP89 quenched the two films, and PET-MAD relaxed them, and then, with every mass set to 25 u, melted the middle of the stack at 5000 K, held it at 3200 K for 4.5 ps, cooled it to 1400 K in 9 ps and then to 100 K, and relaxed it. r²SCAN at 500 eV (PAW, Γ point, dipole correction) then relaxed it for up to 12 steps, towards 0.12 eV/Å. Atoms tagged 0 stayed where the potentials put them, and those tagged 2 moved as one body. The undoped stacks' and crystalline oxides' values were calculated beforehand in the DFT code, with the same PAW files. A threshold shift is the vacuum step of a blank, which is the same stack with a layer of HfO₂, less this stack's.", "check_against_measurements": "This method missed its check: for six elements, differences between mean shifts were 0.32 V off, where 0.25 was allowed and predicting no change gives 0.44. That supports a large change's direction, and not its size. The other quantities are unchecked. No measured shift was compared for Be. No measured shift was compared for Ca.", "limits": "There is no silicon channel, gate metal or fixed charge, and the layer was put at the interface by hand. The potentials have no explicit long-range electrostatics. PET-MAD's energies favour large dipoles more than r²SCAN's do, so it probably exaggerates differences between layers. The slab's free faces can set its gap. The melt's height is fixed by an assumed volume for each oxide, which the added thickness mostly repeats.", "note": "This is one small glass. Its step scatters from glass to glass by 0.6 to 1.2 V, depending on the layer, so only the mean of many is a prediction. A state's shares are as the DFT code divides it among the atoms, and another division would give other shares.", "zero_of_the_shifts": "The blank only adds HfO₂ to HfO₂, which should shift nothing, yet its vacuum step lies 0.26 ± 0.05 V from that of the stack with no layer, for an unknown cause. So the zero of these shifts is unsure by about that much, and those from the blank were mostly more negative than the measured ones. This layer's mean shift is negative from the blank and positive from the stack with no layer, so the calculation doesn't show which way it moves a threshold.", "threshold_shift_of_all_cells_V": {"mean": -0.222, "standard_error": 0.069, "cells": 128, "mean_from_the_stack_with_no_layer": 0.042}, "r2SCAN": {"vacuum_step_hafnia_less_silica_eV": -1.632, "slab_gap_eV": 4.038, "highest_filled_state_shares": {"O": 0.93, "Si": 0.04, "Hf": 0.0, "Be": 0.01, "Ca": 0.02}, "lowest_empty_state_shares": {"O": 0.39, "Si": 0.0, "Hf": 0.61, "Be": 0.0, "Ca": 0.0}, "threshold_shift_V": 0.577, "largest_force_left_eV_per_angstrom": 0.048, "dopants": {"Be": {"effective_coordination_number": 3.44, "oxygen_bond_angstrom": 1.58, "share_of_its_oxygens_on_Si": 0.33, "share_of_its_oxygens_on_Hf": 0.72}, "Ca": {"effective_coordination_number": 4.69, "oxygen_bond_angstrom": 2.348, "share_of_its_oxygens_on_Si": 0.45, "share_of_its_oxygens_on_Hf": 0.55}}, "Si_O_Si_bridges": 45, "oxygens_on_one_Si": 7, "O_O_bonds": 0}, "structure_from_the_learned_potentials": {"cell_angstrom": [10.5, 10.5, 28.0], "elements": "O Si O O O Si Si Si Si O O Si O O Si O O Si O O O Si O O O O O Si Si Si O O O O O Si O Si O Si O O O Si Si O O O Si Si O O Si O Si O O O O O O Si O O Si O O O O O O Si Hf O O Hf O Hf O Hf O O Hf O Hf O O O O O Hf Hf Hf O O Hf O O O Hf O Hf O Hf O O O O Hf Hf Hf Hf O Hf O O O Hf O O O O O Hf O Hf O O O O Hf O O O O Hf O O O O O Hf O O Be Be O Be O O O Ca Ca Be O O Be O Be O", "tags": "0001011010000111101011011110001101000101110000011001111010000110010101112222112111222211111122212211222211112211122221122121221111122111212222111111111111111111", "positions_angstrom": [[9.705, 2.914, 5.343], [5.353, 4.503, 6.754], [2.316, 9.972, 5.868], [6.152, 3.412, 10.597], [0.91, 6.389, 7.684], [9.25, 6.283, 11.956], [5.648, 8.887, 10.904], [0.956, 6.766, 6.084], [2.619, 8.581, 10.754], [6.154, 0.969, 7.949], [7.594, 1.298, 5.781], [10.492, 2.656, 8.493], [0.578, 3.699, 7.398], [7.022, 8.414, 10.186], [4.794, 2.583, 11.099], [1.746, 7.467, 9.981], [2.372, 10.028, 10.089], [9.18, 1.547, 6.12], [5.48, 10.272, 10.173], [6.654, 5.392, 6.374], [1.038, 3.776, 11.92], [1.477, 9.171, 13.892], [1.204, 1.643, 8.871], [0.748, 0.007, 13.055], [4.82, 7.043, 14.701], [5.076, 1.889, 12.496], [9.071, 4.625, 12.031], [7.882, 5.614, 7.38], [3.874, 9.891, 6.404], [2.011, 6.292, 8.869], [0.166, 6.611, 12.592], [6.445, 6.024, 10.142], [5.508, 2.968, 6.237], [2.607, 5.844, 12.276], [10.183, 0.298, 5.77], [0.75, 9.684, 6.333], [4.953, 0.424, 5.702], [7.643, 7.041, 9.663], [9.308, 1.839, 7.718], [2.341, 4.596, 11.317], [10.373, 10.494, 10.447], [3.634, 3.683, 11.362], [0.666, 5.363, 5.261], [6.073, 1.426, 6.384], [3.725, 6.947, 6.567], [9.153, 5.271, 6.535], [5.13, 4.514, 8.375], [2.034, 4.936, 9.728], [10.013, 3.387, 11.469], [10.303, 4.247, 6.077], [4.221, 5.457, 6.109], [9.927, 3.318, 9.851], [1.047, 0.081, 9.319], [8.722, 9.884, 12.344], [6.313, 4.542, 9.492], [3.804, 10.355, 7.968], [9.654, 1.929, 12.107], [2.442, 7.147, 5.631], [4.506, 8.368, 6.33], [0.769, 9.697, 7.966], [0.193, 8.203, 5.867], [7.704, 8.788, 12.935], [6.099, 8.988, 12.471], [7.91, 7.113, 8.03], [4.909, 0.551, 8.918], [2.015, 8.58, 12.266], [7.689, 4.542, 8.601], [4.303, 1.834, 9.712], [3.37, 6.848, 8.163], [4.199, 8.172, 10.82], [9.048, 6.688, 10.385], [10.042, 0.316, 12.027], [0.894, 6.523, 22.3], [0.886, 2.521, 20.732], [0.894, 5.046, 20.916], [4.392, 1.269, 22.313], [9.472, 1.288, 18.742], [2.555, 10.138, 16.916], [2.644, 5.373, 22.732], [0.775, 2.525, 18.553], [2.534, 6.364, 18.583], [9.024, 8.316, 16.735], [6.142, 3.932, 21.206], [6.144, 0.121, 22.739], [0.89, 1.266, 22.312], [7.89, 10.3, 20.918], [0.118, 8.8, 14.742], [2.643, 3.488, 19.025], [6.522, 8.102, 16.438], [2.628, 8.914, 19.034], [6.058, 6.054, 16.077], [4.539, 2.421, 18.563], [7.893, 6.522, 22.303], [4.389, 7.77, 20.725], [0.892, 10.301, 20.911], [9.585, 5.095, 17.296], [2.641, 2.563, 22.687], [7.887, 2.522, 20.727], [2.698, 9.906, 14.837], [9.767, 10.297, 17.458], [6.145, 7.812, 22.68], [7.892, 1.271, 22.311], [4.393, 10.297, 20.924], [2.642, 3.931, 21.211], [9.655, 3.782, 19.048], [9.178, 5.025, 15.304], [6.28, 1.359, 18.03], [5.491, 0.474, 15.593], [6.142, 9.184, 21.208], [9.641, 9.187, 21.197], [5.238, 9.036, 15.098], [2.863, 4.82, 17.197], [2.915, 5.238, 15.284], [4.393, 6.517, 22.308], [2.636, 7.815, 22.678], [9.635, 2.567, 22.689], [7.888, 7.772, 20.718], [0.909, 7.513, 18.612], [0.916, 3.965, 17.122], [9.643, 5.377, 22.73], [4.392, 5.046, 20.917], [3.417, 0.886, 18.128], [9.643, 7.818, 22.668], [4.272, 7.731, 18.585], [4.389, 2.518, 20.727], [2.641, 9.183, 21.203], [4.702, 6.017, 17.493], [7.599, 5.964, 17.491], [0.487, 6.543, 16.659], [6.136, 8.499, 19.06], [7.98, 7.677, 18.507], [9.644, 0.123, 22.728], [6.142, 5.371, 22.731], [9.581, 9.061, 19.075], [4.091, 8.783, 16.835], [7.818, 2.565, 18.6], [2.638, 0.12, 22.731], [9.667, 6.487, 18.88], [7.892, 5.05, 20.915], [0.894, 7.772, 20.714], [6.139, 2.563, 22.682], [9.64, 3.934, 21.212], [6.176, 3.669, 19.132], [0.912, 8.959, 17.156], [1.704, 7.025, 12.669], [3.316, 6.559, 14.567], [7.967, 0.027, 16.586], [0.002, 7.98, 16.035], [4.188, 3.35, 16.851], [0.924, 1.024, 17.139], [6.517, 4.351, 15.158], [5.051, 2.574, 14.565], [0.733, 5.391, 14.469], [7.999, 4.072, 15.503], [2.09, 7.436, 14.231], [8.126, 7.222, 12.732], [7.847, 8.992, 15.941], [7.347, 9.087, 14.477], [6.541, 0.614, 16.713], [8.322, 3.316, 16.846]]}, "structure_after_r2SCAN": {"cell_angstrom": [10.5, 10.5, 28.0], "elements": "O Si O O O Si Si Si Si O O Si O O Si O O Si O O O Si O O O O O Si Si Si O O O O O Si O Si O Si O O O Si Si O O O Si Si O O Si O Si O O O O O O Si O O Si O O O O O O Si Hf O O Hf O Hf O Hf O O Hf O Hf O O O O O Hf Hf Hf O O Hf O O O Hf O Hf O Hf O O O O Hf Hf Hf Hf O Hf O O O Hf O O O O O Hf O Hf O O O O Hf O O O O Hf O O O O O Hf O O Be Be O Be O O O Ca Ca Be O O Be O Be O", "tags": "0001011010000111101011011110001101000101110000011001111010000110010101112222112111222211111122212211222211112211122221122121221111122111212222111111111111111111", "positions_angstrom": [[9.705, 2.914, 5.343], [5.353, 4.503, 6.754], [2.316, 9.972, 5.868], [6.135, 3.409, 10.594], [0.91, 6.389, 7.684], [9.246, 6.235, 11.896], [5.624, 8.865, 10.862], [0.956, 6.766, 6.084], [2.597, 8.573, 10.729], [6.154, 0.969, 7.949], [7.594, 1.298, 5.781], [10.492, 2.656, 8.493], [0.578, 3.699, 7.398], [7.012, 8.41, 10.16], [4.794, 2.544, 11.065], [1.718, 7.465, 9.964], [2.358, 10.032, 10.095], [9.18, 1.547, 6.12], [5.47, 10.274, 10.178], [6.654, 5.392, 6.374], [1.023, 3.768, 11.92], [1.434, 9.096, 13.819], [1.204, 1.643, 8.871], [0.708, -0.043, 13.003], [4.792, 6.795, 14.464], [5.074, 1.743, 12.394], [9.041, 4.588, 11.984], [7.882, 5.614, 7.38], [3.874, 9.891, 6.404], [2.011, 6.292, 8.869], [0.17, 6.53, 12.516], [6.448, 6.02, 10.144], [5.508, 2.968, 6.237], [2.642, 5.798, 12.288], [10.183, 0.298, 5.77], [0.75, 9.684, 6.333], [4.953, 0.424, 5.702], [7.642, 7.036, 9.648], [9.308, 1.839, 7.718], [2.354, 4.559, 11.311], [10.348, 10.486, 10.407], [3.618, 3.614, 11.388], [0.666, 5.363, 5.261], [6.073, 1.426, 6.384], [3.725, 6.947, 6.567], [9.153, 5.271, 6.535], [5.13, 4.514, 8.375], [2.051, 4.936, 9.736], [9.997, 3.361, 11.453], [10.303, 4.247, 6.077], [4.221, 5.457, 6.109], [9.929, 3.322, 9.841], [1.042, 0.082, 9.308], [8.679, 9.864, 12.262], [6.312, 4.539, 9.49], [3.804, 10.355, 7.968], [9.641, 1.904, 12.087], [2.442, 7.147, 5.631], [4.506, 8.368, 6.33], [0.769, 9.697, 7.966], [0.193, 8.203, 5.867], [7.703, 8.736, 12.85], [6.068, 8.906, 12.436], [7.91, 7.113, 8.03], [4.909, 0.551, 8.918], [2.0, 8.524, 12.241], [7.689, 4.542, 8.601], [4.289, 1.844, 9.666], [3.37, 6.848, 8.163], [4.175, 8.156, 10.77], [9.059, 6.671, 10.337], [10.013, 0.289, 11.982], [0.883, 6.182, 22.083], [0.875, 2.18, 20.515], [0.883, 4.706, 20.699], [4.381, 0.928, 22.095], [9.473, 0.975, 18.535], [2.572, 9.841, 16.81], [2.633, 5.032, 22.515], [0.767, 2.219, 18.339], [2.515, 6.056, 18.352], [9.011, 8.01, 16.535], [6.13, 3.592, 20.989], [6.133, -0.22, 22.522], [0.879, 0.925, 22.095], [7.879, 9.959, 20.701], [0.058, 8.703, 14.629], [2.624, 3.218, 18.824], [6.509, 7.799, 16.206], [2.626, 8.593, 18.825], [6.03, 5.774, 15.831], [4.512, 2.146, 18.367], [7.881, 6.181, 22.086], [4.378, 7.429, 20.508], [0.881, 9.96, 20.694], [9.555, 4.777, 17.075], [2.63, 2.222, 22.47], [7.876, 2.182, 20.51], [2.66, 9.796, 14.734], [9.77, 9.985, 17.244], [6.134, 7.471, 22.463], [7.88, 0.93, 22.094], [4.382, 9.956, 20.706], [2.631, 3.59, 20.994], [9.633, 3.463, 18.828], [9.16, 4.692, 15.076], [6.221, 1.046, 17.893], [5.423, 0.182, 15.49], [6.131, 8.843, 20.991], [9.63, 8.846, 20.98], [5.24, 8.771, 14.892], [2.828, 4.532, 16.965], [2.886, 4.998, 15.068], [4.382, 6.176, 22.09], [2.625, 7.474, 22.46], [9.623, 2.226, 22.471], [7.877, 7.431, 20.5], [0.882, 7.189, 18.398], [0.896, 3.652, 16.9], [9.632, 5.037, 22.513], [4.38, 4.705, 20.7], [3.372, 0.604, 18.046], [9.631, 7.477, 22.45], [4.265, 7.403, 18.356], [4.378, 2.178, 20.51], [2.63, 8.842, 20.986], [4.691, 5.701, 17.258], [7.584, 5.669, 17.238], [0.438, 6.249, 16.431], [6.126, 8.166, 18.841], [7.976, 7.353, 18.293], [9.632, -0.218, 22.511], [6.131, 5.03, 22.514], [9.584, 8.738, 18.867], [4.081, 8.472, 16.634], [7.805, 2.224, 18.386], [2.626, -0.22, 22.514], [9.645, 6.155, 18.666], [7.88, 4.709, 20.698], [0.883, 7.431, 20.497], [6.128, 2.223, 22.464], [9.629, 3.594, 20.994], [6.179, 3.369, 18.917], [0.918, 8.644, 16.975], [1.681, 6.964, 12.654], [3.27, 6.324, 14.302], [7.903, -0.294, 16.534], [0.005, 7.727, 15.839], [4.122, 3.031, 16.63], [0.926, 0.715, 16.964], [6.49, 4.062, 14.952], [4.995, 2.301, 14.484], [0.709, 5.111, 14.274], [7.964, 3.764, 15.296], [2.049, 7.308, 14.19], [8.125, 7.173, 12.661], [7.812, 8.722, 15.824], [7.356, 8.992, 14.383], [6.477, 0.284, 16.6], [8.284, 2.992, 16.628]]}, "run_times": ["melt and quench of 2 cells with the learned potential PET-MAD, 64 runs (160 atoms): 3,147 to 11,234 s each on 4 vCPUs (AMD EPYC, Intel Xeon).", "r²SCAN relaxation, 128 runs (160 atoms): 100 to 1,109 s each on 16 vCPUs (AMD EPYC, Intel Xeon).", "HSE06 single point, 4 runs (160 atoms): 388 to 697 s each on 16 vCPUs (AMD EPYC, Intel Xeon)."]}